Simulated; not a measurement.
{"material": "amorphous Sb₄₄Ge₂₁Se₂₄Te₁₁", "family": "selector and phase-change alloys", "design": {"base": "Sb", "second": "Te", "second_percent": 11, "third": "Ge", "third_percent": 21, "fourth": "Se", "fourth_percent": 24}, "nominal_atomic_percent": {"Ge": 21.0, "Sb": 44.0, "Se": 24.0, "Te": 11.0}, "method": "One cell of this glass, which learned potentials quenched from the melt and DFT then relaxed. One cell's values scatter about the glass's. The melts were cooled under a load, which was chosen to bring six trial glasses near their measured densities. So fast a quench leaves more disorder than a real glass has, and the composition may really crystallise or unmix. The cells were relaxed in r²SCAN+rVV10 at one k-point, without spin, first by VASP and then more tightly by our DFT code, which moved this cell's atoms by up to 0.37 Å. The density, the neighbours, the spectrum and HSE06's levels are our DFT code's, of the cells as it left them. The moduli, the formation energy and any dielectric constant are VASP's, of the cells as VASP had left them. A cell counts as relaxed if no force is over 0.15 eV/Å. A learned potential proposes how the ions follow a strain or a field, and directions in which it slides are pinned. That can leave one cell's modulus a fifth too high. The moduli are Voigt's averages, an upper bound. Neighbours are counted within 0.4 Å of the sum of their covalent radii but not across four-membered rings, and their means are over the atoms. The mean bond length averages each kind of bond's median. The formation energy is from the elements' crystals and molecules, whose runs had their own cutoff and k-meshes, with no correction. The electrons' responses are plain r²SCAN's. The spectrum is our DFT code's, of independent electrons on a 2×2×2 mesh, with the empty bands raised by HSE06's shift. Tauc's line is fitted where α is 100,000 to 400,000 per cm. The index is at 1550 nm, from that spectrum alone. The index leaves out the defects' absorption, below the Tauc gap or under 0.25 eV in r²SCAN. A nearly gapless cell's index can be a fifth from the others'. In plain r²SCAN this cell's gap is 0.39 eV at Γ, but 0.01 eV on the spectrum's mesh, so a gap at Γ overstates its band gap.", "check_against_measurements": {"summary": "Against measurements on chalcogenide films and glasses, this method's mean error, and its root-mean-square error in a change, were: density 3% low and 4% (32 cases, and 1 with no value); Young's modulus 14% low and 20% (32 cases); index 7% high and 11% (18 cases); dielectric constant κ 4% high and 24% (8 cases, and 2 with no value); Tauc gap 22% low and 29% (27 cases). Over amorphous materials of all sorts, they were 1% high and 2% for 50 bond lengths, and 1% high and 13% for 53 coordination numbers. Between like materials the Tauc gap did no better than predicting no change. There were too few cases to judge dielectric constant κ. No formation energy or thermal conductivity was compared. The check didn't have our DFT code's relaxation, spectra and levels, so the errors with those are untested.", "properties": {"density": {"bar": "met", "least_change_taken_as_resolved": "10%"}, "Young's modulus": {"bar": "missed, with an error in a change of 20%, against a bar of 13% and 44% for predicting no change", "least_change_taken_as_resolved": "22%"}, "refractive index": {"bar": "missed, with an error in a change of 11%, against a bar of 3.5% and 22% for predicting no change", "least_change_taken_as_resolved": "13%"}, "mean bond length": {"bar": "missed, with an error in a change of 2.7% among films, against a bar of 2% and 22% for predicting no change", "least_change_taken_as_resolved": "4%"}, "mean coordination number": {"bar": "missed, with an error in a change of 13% (15% among films), against a bar of 10% and 69% for predicting no change", "least_change_taken_as_resolved": "17%"}}, "failed": {"Tauc gap, between like materials": "an error in a change of 29%, against a bar of 9% and 24% for predicting no change"}}, "atoms_in_the_cell": {"Ge": 21, "Sb": 44, "Se": 24, "Te": 11}, "density_g_per_cm3": 5.498, "youngs_modulus_gpa": null, "mean_coordination": 2.9, "mean_bond_length_angstrom": 2.68, "formation_energy_ev_per_atom": -0.001, "refractive_index": 4.096, "tauc_gap_ev": 0.612, "bulk_modulus_gpa": null, "shear_modulus_gpa": null, "hse06_gap_between_levels_at_gamma_ev": 0.525, "failures": ["It gave no response to a field. As VASP had left it, its gap in r²SCAN is under 0.25 eV, which is too narrow for a finite field."], "structure_from_the_learned_potential": {"cubic_cell_side_angstrom": 14.474, "positions_angstrom": {"Ge": [[2.507, 4.318, 5.292], [7.945, 12.668, 1.493], [4.382, 7.807, 0.054], [13.41, 1.523, 8.108], [2.484, 5.19, 10.21], [11.95, 2.282, 12.953], [5.313, 12.056, 11.877], [0.908, 11.028, 7.626], [11.463, 5.608, 11.879], [0.359, 6.36, 10.516], [3.866, 10.253, 14.41], [1.135, 0.969, 5.121], [11.572, 11.516, 2.525], [6.073, 2.004, 2.47], [12.036, 2.124, 6.15], [6.3, 9.166, 5.499], [7.589, 0.374, 5.031], [2.211, 4.667, 1.558], [2.948, 4.768, 12.553], [2.411, 6.41, 14.334], [2.041, 2.532, 13.15]], "Sb": [[12.266, 6.281, 5.503], [2.657, 8.516, 3.516], [9.607, 7.569, 9.166], [7.184, 13.434, 10.595], [7.48, 10.902, 7.125], [14.13, 8.845, 4.885], [8.339, 3.939, 13.35], [3.692, 8.661, 6.201], [13.455, 9.599, 9.799], [10.793, 3.778, 9.985], [6.736, 9.787, 2.948], [12.819, 9.114, 2.331], [1.447, 13.11, 3.822], [11.92, 5.727, 2.673], [7.858, 7.039, 6.089], [0.389, 1.041, 11.608], [14.071, 12.17, 13.456], [11.191, 12.089, 12.987], [12.175, 9.479, 12.472], [9.535, 14.173, 3.256], [2.776, 3.127, 8.595], [10.3, 8.412, 5.208], [8.41, 2.041, 1.192], [7.843, 5.84, 3.449], [13.539, 2.273, 3.975], [13.251, 11.347, 6.018], [9.934, 7.845, 12.044], [10.374, 4.159, 6.419], [9.952, 3.811, 3.615], [5.384, 12.531, 8.424], [5.154, 4.831, 8.017], [9.796, 7.706, 2.418], [3.021, 13.03, 12.833], [13.911, 0.088, 0.571], [7.126, 9.187, 9.394], [5.261, 7.302, 2.512], [6.103, 6.982, 12.627], [0.073, 7.758, 13.976], [5.229, 13.859, 2.371], [4.101, 10.849, 2.585], [4.262, 1.062, 13.524], [2.676, 14.212, 10.194], [10.937, 14.15, 6.69], [13.132, 13.844, 3.21]], "Se": [[11.902, 14.442, 9.081], [5.317, 4.508, 12.186], [4.493, 5.609, 5.589], [13.84, 5.366, 12.506], [11.388, 0.592, 0.148], [6.168, 10.694, 13.629], [4.658, 1.42, 10.916], [1.069, 4.504, 7.112], [14.093, 2.912, 9.957], [0.471, 11.963, 9.77], [9.923, 11.211, 0.653], [4.046, 6.788, 9.339], [0.723, 3.063, 0.632], [9.921, 1.887, 11.561], [4.481, 10.668, 10.049], [9.916, 11.667, 4.254], [10.865, 4.407, 14.025], [0.971, 8.681, 7.942], [3.267, 2.104, 5.071], [0.747, 0.168, 7.336], [5.63, 13.46, 4.913], [6.776, 2.591, 4.684], [1.133, 5.266, 3.602], [7.768, 6.253, 0.025]], "Te": [[8.325, 5.189, 10.074], [4.745, 4.055, 1.576], [12.711, 6.682, 9.048], [0.603, 10.398, 0.985], [8.732, 11.06, 10.769], [7.804, 14.386, 13.909], [2.563, 0.3, 1.84], [1.409, 8.561, 11.585], [8.374, 0.561, 7.494], [11.399, 10.569, 8.012], [3.144, 11.515, 6.389]]}}, "structure_relaxed_by_dft": {"cubic_cell_side_angstrom": 14.541, "positions_angstrom": {"Ge": [[2.462, 4.378, 5.329], [7.96, 12.762, 1.459], [4.394, 7.873, 14.406], [13.436, 1.418, 8.191], [2.46, 5.177, 10.26], [11.834, 2.259, 12.902], [5.306, 12.138, 11.917], [0.87, 11.104, 7.669], [11.46, 5.604, 11.981], [0.328, 6.33, 10.639], [3.925, 10.312, 14.365], [1.18, 0.95, 5.222], [11.459, 11.83, 2.162], [6.216, 2.026, 2.507], [12.051, 1.925, 6.212], [6.28, 9.203, 5.576], [7.598, 0.361, 5.128], [2.361, 4.684, 1.611], [3.023, 4.742, 12.583], [2.498, 6.365, 14.376], [2.117, 2.522, 13.225]], "Sb": [[12.574, 5.862, 5.587], [2.828, 8.486, 3.387], [9.637, 7.665, 8.95], [7.215, 13.488, 10.613], [7.515, 10.929, 7.208], [13.719, 9.124, 4.753], [8.341, 4.041, 13.539], [3.63, 8.71, 6.153], [13.552, 9.598, 9.879], [10.747, 3.795, 10.065], [6.879, 9.88, 3.021], [12.745, 9.45, 2.107], [1.507, 13.262, 3.726], [12.08, 5.609, 2.727], [7.635, 7.036, 6.443], [0.424, 1.096, 11.682], [14.022, 12.228, 13.531], [11.115, 11.971, 12.963], [12.139, 9.361, 12.676], [9.559, 14.129, 3.371], [2.753, 3.144, 8.59], [10.982, 8.282, 5.347], [8.528, 2.026, 1.174], [8.064, 6.148, 3.795], [13.645, 2.238, 4.12], [13.269, 11.629, 6.11], [9.931, 7.87, 11.941], [10.451, 4.056, 6.403], [9.835, 3.931, 3.595], [5.508, 12.64, 8.42], [5.109, 4.85, 8.001], [10.157, 7.75, 2.559], [2.971, 13.047, 12.888], [13.901, 0.143, 0.498], [7.1, 9.22, 9.452], [5.372, 7.459, 2.311], [6.184, 7.037, 12.606], [0.144, 7.658, 14.095], [5.312, 13.942, 2.5], [4.239, 10.849, 2.5], [4.282, 0.97, 13.615], [2.684, 14.335, 10.3], [10.82, 14.061, 6.93], [13.252, 14.007, 3.191]], "Se": [[11.948, 14.415, 9.24], [5.392, 4.568, 12.223], [4.486, 5.606, 5.576], [13.85, 5.323, 12.622], [11.402, 0.539, 0.048], [6.227, 10.72, 13.593], [4.695, 1.38, 11.012], [1.001, 4.496, 7.153], [14.209, 2.896, 9.949], [0.451, 11.98, 9.839], [9.675, 11.117, 0.491], [3.99, 6.792, 9.348], [0.875, 3.059, 0.716], [9.703, 1.959, 11.613], [4.508, 10.799, 10.035], [10.061, 11.662, 4.189], [10.877, 4.431, 14.149], [0.866, 8.761, 8.036], [3.281, 2.17, 5.207], [0.751, 0.106, 7.409], [5.521, 13.684, 5.069], [6.9, 2.607, 4.732], [1.174, 5.355, 3.58], [7.856, 6.473, 0.025]], "Te": [[8.367, 5.3, 9.941], [4.897, 4.081, 1.584], [12.77, 6.667, 9.167], [0.65, 10.466, 0.905], [8.792, 11.147, 10.718], [7.862, 14.444, 13.954], [2.766, 0.534, 1.962], [1.439, 8.528, 11.722], [8.307, 0.693, 7.611], [11.51, 10.543, 8.027], [3.078, 11.528, 6.381]]}}, "structure_as_vasp_had_left_it": {"cubic_cell_side_angstrom": 14.559, "positions_angstrom": {"Ge": [[2.546, 4.385, 5.357], [7.979, 12.812, 1.455], [4.361, 7.886, 14.396], [13.482, 1.425, 8.214], [2.443, 5.173, 10.32], [11.812, 2.264, 12.945], [5.3, 12.158, 11.917], [0.854, 11.057, 7.589], [11.454, 5.616, 12.09], [0.304, 6.3, 10.717], [3.893, 10.329, 14.338], [1.2, 0.961, 5.233], [11.5, 11.832, 2.173], [6.186, 2.014, 2.508], [12.119, 1.988, 6.237], [6.369, 9.227, 5.515], [7.619, 0.343, 5.107], [2.342, 4.711, 1.633], [3.016, 4.725, 12.635], [2.465, 6.377, 14.396], [2.102, 2.511, 13.282]], "Sb": [[12.481, 6.058, 5.73], [2.855, 8.457, 3.386], [9.645, 7.699, 9.247], [7.227, 13.488, 10.612], [7.551, 10.952, 7.203], [13.71, 9.055, 4.655], [8.324, 4.045, 13.563], [3.729, 8.677, 6.134], [13.542, 9.57, 9.811], [10.779, 3.804, 10.144], [6.952, 9.881, 2.948], [12.761, 9.429, 2.01], [1.492, 13.268, 3.744], [12.152, 5.812, 2.813], [7.944, 7.18, 6.299], [0.404, 1.094, 11.722], [14.079, 12.302, 13.497], [11.163, 12.028, 12.957], [12.197, 9.411, 12.669], [9.578, 14.169, 3.348], [2.788, 3.153, 8.634], [10.784, 8.361, 5.282], [8.5, 2.042, 1.185], [8.097, 6.032, 3.691], [13.699, 2.277, 4.122], [13.275, 11.562, 5.993], [9.915, 7.893, 12.163], [10.452, 4.068, 6.457], [10.023, 3.933, 3.614], [5.504, 12.642, 8.412], [5.12, 4.904, 8.109], [10.062, 7.767, 2.446], [2.971, 13.064, 12.927], [13.9, 0.18, 0.503], [7.08, 9.224, 9.44], [5.395, 7.441, 2.265], [6.16, 7.041, 12.602], [0.111, 7.693, 14.126], [5.304, 13.905, 2.501], [4.285, 10.812, 2.456], [4.282, 0.974, 13.647], [2.658, 14.329, 10.33], [10.91, 14.104, 6.896], [13.254, 14.054, 3.206]], "Se": [[11.952, 14.469, 9.253], [5.385, 4.561, 12.225], [4.59, 5.598, 5.631], [13.851, 5.322, 12.723], [11.388, 0.532, 0.072], [6.214, 10.724, 13.59], [4.654, 1.383, 11.033], [1.069, 4.522, 7.169], [14.249, 2.903, 9.975], [0.371, 11.973, 9.738], [9.71, 11.192, 0.481], [3.922, 6.836, 9.408], [0.867, 3.053, 0.769], [9.675, 1.966, 11.659], [4.454, 10.844, 10.042], [10.048, 11.691, 4.166], [10.865, 4.42, 14.234], [0.839, 8.725, 8.008], [3.324, 2.159, 5.23], [0.753, 0.085, 7.409], [5.551, 13.664, 5.07], [6.942, 2.593, 4.715], [1.232, 5.408, 3.641], [7.76, 6.461, 0.068]], "Te": [[8.374, 5.282, 10.008], [4.884, 4.119, 1.632], [12.775, 6.613, 9.243], [0.641, 10.532, 0.877], [8.783, 11.133, 10.734], [7.866, 14.489, 13.961], [2.763, 0.516, 1.974], [1.392, 8.546, 11.715], [8.36, 0.638, 7.583], [11.494, 10.28, 7.795], [3.108, 11.501, 6.368]]}}, "notes_on_the_results": {"why_null": "Values of youngs_modulus_gpa, bulk_modulus_gpa and shear_modulus_gpa that aren't known to be sound are left out."}, "run_times": ["melt and quench on a learned NEP in LAMMPS, and an anneal on PET-MAD-S 1.6, 6 runs (100 atoms): 951 to 1,009 s each on 4 vCPUs (AMD EPYC).", "r²SCAN+rVV10 relaxation in our DFT code, 6 runs (100 atoms): 91 to 226 s each on 8 vCPUs (AMD EPYC).", "r²SCAN optical spectrum and HSE06 levels in our DFT code, 6 runs (100 atoms): 113 to 270 s each on 16 vCPUs (AMD EPYC, Intel Xeon)."]}